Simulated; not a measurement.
{"formula": "Sr3Ti2VO8", "space_group": "P-3m1", "property": "magnetocrystalline anisotropy and orbital moments", "method": {"name": "r²SCAN with spin–orbit coupling, in the projected form, by second variation", "program": "dft", "known_error": "On insulators with first-row d³ or high-spin d⁵ ions in our tests, it missed the measured anisotropy by up to 0.35 meV per magnetic atom. On eight of those in the DFT code, second variation missed by up to 0.13 meV, which was half of that crystal's measured value, and gave the wrong sign for one with a tiny anisotropy. r²SCAN has no unique form for spins that can tilt. On 60 random magnets with small cells, in the DFT code but with older PAW data and coarser k-meshes, the spin–orbit part in its multicollinear form, which we trust less, differed from the projected form's by a median of 21%, and had the other sign for 6. In the projected form, second variation came within 10% of self-consistent runs for 56 of the 58 of those that had both."}, "notes": ["These values belong to the calculated collinear order, which may well not be the real one, and another order would have others.", "Spin–orbit coupling is added to the collinear state by second variation. In r²SCAN the spin moments within atomic spheres are V ±2.04 μB. This calculation leaves out the U, so its moments and gap differ from the ground state's. Without spin–orbit coupling, and on a rough k-mesh, the gap is about 1.4 eV.", "The anisotropy is for 0 K, and includes the dipolar energy. We haven't tested the orbital moments against measurements.", "The remaining notes are on the crystal's structure and ground state.", "In our tests on oxides, the gap in r²SCAN with a U missed measured ones by 0.5 eV on average, and was about as often too wide as too narrow.", "r²SCAN+U can choose the wrong magnetic order, or give one to a crystal that really has none."], "caution": "Some of these results are doubtful; see the notes after them.", "values": {"anisotropy_constant_MJ_per_m3": 0.0073, "anisotropy_energy_meV_per_magnetic_atom": 0.009, "easy_axis": "a", "hard_axis": "[−0.01 −0.03 1]", "direction_is_clear_of_the_known_error": false, "orbital_moments_μB": {"spins along a": {"V": -0.025}, "spins along [0.50 1 0.01]": {"V": -0.025}}}, "structure": {"cell": {"a": 5.649, "c": 7.18}, "sites": [["Sr", "1a", 0, 0, 0], ["Sr", "2d", "1/3", "2/3", 0.3624], ["Ti", "2d", "1/3", "2/3", 0.7946], ["V", "1b", 0, 0, 0.5], ["O", "2d", "1/3", "2/3", 0.0425], ["O", "6i", 0.1656, 0.8344, 0.6847]], "relaxed_in": "r²SCAN+U (U = 1.4 eV on Ti and 1 eV on V)", "starting_structure": "a calculated one from the Alexandria database"}, "ground_state": {"method": "r²SCAN+U", "program": "dft", "energy_above_hull_meV_per_atom": 92, "magnetic_order": "antiferromagnetic"}, "notes_on_the_results": {"notes": ["In the calculated order, spins are opposed in 2/3 of the V–V pairs at 5.65 Å and in all at 7.18 Å. The real crystal's pattern can be another.", "The easiest direction comes out as a. Spins along [0.50 1 0.01] cost 0.0090 meV per magnetic atom more, and along [−0.01 −0.03 1], the hardest, 0.0181. The barrier between the first two is K = 0.0073 MJ/m³. K is less than semilocal functionals usually miss by in an insulator, so which direction is easier isn't settled. The order has less symmetry than the crystal, and this is for the domain whose spins are reversed by the shortest step along [110] and kept by that along a.", "In meV per magnetic atom, the energy along [0.50 1 0.01] less that along a is made of −0.0018 from spin–orbit coupling in second variation and +0.0108 from the dipolar fields between the atoms (without a sample's shape). Half the change in each element's spin–orbit energy is Sr +0.0000, Ti +0.0001, V −0.0018, O −0.0001. That splits what two elements cause together equally between them, and would add up to the first part if second order were exact.", "Orbital moments are means over a site's atoms, projected on orthogonalised (Löwdin) atomic orbitals, in second variation, and positive where parallel to the atom's spin.", "The dipolar part is summed over the spin density of the run without spin–orbit coupling. It leaves out each atom's field on itself, taking an atom to be all the points that lie nearest to it.", "In its projected form, r²SCAN sees the spin density only along the direction that is being tested, so a tilt of the spins away from that direction has no exchange field.", "The finest k-mesh has 288 points, with a smearing of 0.05 eV. The directions are compared by their free energies at that smearing. The PAW data and the cutoff, of 594 eV, are the defaults of the DFT code.", "The remaining notes are on the crystal's structure and ground state.", "The lowest calculated mixture of competing phases rests on the fitted energy of V, with which that metal's compounds are usually off by 0.1 eV for each of its atoms, and seldom by over 0.3. Alloys and other metal-rich compounds of V are left out in r²SCAN+U, and one of them might lower the mixture."]}, "run_times": {"this_property": ["r²SCAN single point (28 atoms, 36 k-points, spin-polarised): 42 s on 8 vCPUs (Intel Xeon).", "NumPy and SciPy, dipolar sum over the spin density: 25 s on 8 vCPUs (Intel Xeon).", "r²SCAN single point with force-theorem magnetic anisotropy, continued from the converged state, 2 runs (28 atoms, 36 k-points, spin-polarised): 2.5 min and 9.5 min (288-point k-mesh for the non-self-consistent bands) on 8 vCPUs (Intel Xeon).", "Together these used 1.7 vCPU-hours."]}}